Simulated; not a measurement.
{"step": "MoOCl4* → MoCl4* + O*", "covered_by": "N(CH3)2*, 4 in the cell, or 3.2 a nm²", "face": "tetragonal MoSi₂(112)", "about": "Part of a network of reactions for the thermal atomic layer deposition of MoSi2 on itself. The slab was cut from the crystal at rev-vdW-DF2's lattice (a = 3.215, c = 7.867 Å), and is 8.3 Å thick, with its lowest 57% of atoms held and Si outermost. In rev-vdW-DF2 it had the lowest surface energy of 19 endings of 9 low-index faces that aren't polar, each in its smallest cell, at chemical potentials midway between those of the film's equilibria with its two neighbouring solids. In rev-vdW-DF2's tests of this slab with Cl, CO and an adatom, a finer k-mesh than the energies' moved an energy of adsorption by up to 0.02 eV (1.8%), a wider cell (where the site was the same) by 0.03 eV (2.3%), and more held layers by 0.09 eV (7.4%), where the percentages are of those energies' mean size. Its outer atoms shift off their symmetric places, in patterns that lie within 0.02 eV a cell of one another. The film is taken to be this form of the crystal, though it may grow in another, or be amorphous.", "method": "Plane-wave PAW DFT in our DFT code. rev-vdW-DF2 made the structures and vibrations, from starts that learned potentials proposed, and r²SCAN+rVV10, optB88-vdW and RPBE are single points on those structures. optB88-vdW is close kin to rev-vdW-DF2, so their agreement shows little. RPBE has no dispersion, so it binds large fragments too weakly, to the slab and to each other. A star marks what is adsorbed. Energies are electronic, with no zero-point energy unless they say so. PET-MAD ran with D3 dispersion. The slab is Mo24Si60, with its lowest 48 atoms held, in a cell of 1.24 nm² by 25 Å, with a dipole correction. Its k-mesh is 2×2 shifted for structures and 3×3 for energies, which are extrapolated from a Gaussian smearing of 0.2 eV. Each energy had a search for lower electronic states. rev-vdW-DF2's also tested for a magnet, and the other methods have spin only where it found one. In a bond or a structure the slab's atoms are marked (s) and the layer's (l), and z is from the slab's highest atom under the layer alone. Atoms count as bonded within 1.22 times the sum of their covalent radii plus 0.1 Å, and hollows of different stacking aren't told apart. Wavenumbers are with the slab held still, so by the reduced mass the stretch of a bond to one of its atoms is too low, by up to about half where that atom is much the lighter. The layer is held still too, so the stretch of a heavy atom's bond to one of its light atoms can be several times too low. The layer's copies are spectators, and whatever the equation names is added to them. Every structure has that same count, which stay whole on the slab but are arranged anew, and its energy is taken against the layer alone, as its own search arranged it, which needn't be the lowest way. What is added can squeeze the spectators into the rest of a small cell, which can cost more than on a wide face at this coverage. Only a metal atom that is added, bare or in a complex, may bond to spectators, and not if one of its ligands is their like. Any other bond to one counts as another species, and so as another step. Whether such a layer would form, or last at a process's temperature, isn't tested here. Each reactant and product is at its lowest found, in a cell of its own with the whole layer. But MoOCl4* was sought by landing the free molecule, so a lower form may lie behind a barrier. A path may pass through such a form, and the values still count from the given one.", "the_layer_alone_in_rev-vdW-DF2": {"copies_by_their_bonds": {"N to 1 Si": 4}}, "search": "The learned potential PET-MAD began 18 scans and 40 guesses with the bonds half made, tried tops in 64 further arrangements of the spectators, and refined the lowest. DFT tried 1 of its lowest paths, and a lower one may exist. Moves between sites, of the spectators too, are taken to be faster than the step.", "known_errors": ["Against 15 barriers of small molecules on Ru, Rh, Ir and NiAl, derived from measurements (three are those of functionals that match molecular beams, one of them RPBE), the mean absolute error was 0.41 eV (46% of the mean size) in rev-vdW-DF2, 0.50 (55%) in r²SCAN+rVV10, 0.35 (39%) in optB88-vdW and 0.16 (18%) in RPBE. On average rev-vdW-DF2 put the 7 from the gas 0.56 eV (77%) too low, the 5 splittings on the surface 0.29 eV (31%) too low and the 3 recombinations 0.28 eV (22%) too high. In rev-vdW-DF2, 29 differences between them of over 0.2 eV (0.87 on average) were 58% off, and 86% had the right sign. So rev-vdW-DF2 missed our pass mark (0.2 eV and 25%, with differences under 50% off and 85% right in sign). RPBE met it. Trends between faces are barely tested. No measured case had a halogen, a precursor or a large ligand, or was on Mo or a silicide.", "In all 26 whole reactions that were checked against tabulated enthalpies (of metal halides, carbonyls and RuO₄), all four methods put the way from the gaseous precursor to the film too far uphill, by a mean 1.6 to 1.9 eV a molecule (47% to 57% of the mean size). Their spread doesn't show this error, and how it's shared among the steps is unknown.", "That check is of clean faces. Among spectators only two values were checked, water's binding among O on Ru and CO's barrier to burning among O on Rh (with 0.44 of a layer, against the measured 0.5), and the mean absolute error was 0.18 eV (20% of the mean size) in rev-vdW-DF2, 0.33 (37%) in r²SCAN+rVV10, 0.18 (21%) in optB88-vdW and 0.27 (30%) in RPBE. These are too few for a pass.", "A lower arrangement may exist. A fragment that is no step's reactant has seldom had such a start.", "Of 161 random states and tops on covered faces, a search twice as long from another seed found one lower by over 0.1 eV for 29 (18%), by 1.12 eV at most, and only a higher one for 25. It found one for 1 of the 2 that had none.", "In 14 random cases with no spin in the narrower cells, VASP's r²SCAN+rVV10 gave the saddles' heights over their two ends within 0.008 eV of this program's on average (1.0% of their mean size), and 0.04 eV at worst."], "outcome": "On the lowest proposed path DFT couldn't converge this step's saddle, so the barrier is only an estimate, which may be too high or too low. The top is no stationary point: DFT relaxed it with its reacting coordinates held where PET-MAD's path was highest, and with springs on any other bond within the adsorbate that was about to part. ", "entrance": "PET-MAD pressed the molecule through the layer onto the slab and lifted it off in several ways, and DFT relaxed only the highest point of the lowest one or two, with the height of its centre held and springs that keep its bonds from stretching far, which can raise it. A point whose layer then moved by over 0.8 Å is passed over, so the easiest way in may be lower. It lay 4.5 Å from the slab, and at -0.96 eV against the free molecule in rev-vdW-DF2. So no clear barrier over the gas was seen, but the potential may hide one further in. The layer moved by up to 0.4 Å in that relaxation, so a point further in may lie higher.", "in_rev-vdW-DF2": {"apart": {"MoOCl4*": "Mo to 1 Mo and 1 Si; Cl to 1 Si (×2); O to 1 Si"}, "at_the_top": {"bonds_to_the_slab_Å": {"Mo1–Si(s)": [2.47, 2.68], "Mo1–Mo(s)": [2.67], "Cl2–Si(s)": [2.16], "Cl4–Si(s)": [2.56], "O6–Si(s)": [1.69, 1.73]}, "own_bonds_Å": {"Mo1–Cl2": 2.82, "Mo1–Cl3": 2.32, "Mo1–Cl4": 2.51, "Mo1–Cl5": 2.35}, "bader_charge_e": -2.83, "bader_charges_e": {"Mo1": 1.04, "Cl2": -0.69, "Cl3": -0.5, "Cl4": -0.54, "Cl5": -0.52, "O6": -1.61}, "work_function_eV": {"the_layer_alone": 3.81, "with_it": 4.58}, "wavenumbers_cm-1": "51 56 73 85 94 108 125 142 168 181 186 218 265 283 315 365 513 584", "to_the_nearest_spectators_Å": ["Cl3–H(l) 2.56", "Cl5–H(l) 2.60", "Cl2–H(l) 2.64"], "structure_Å": "Mo1 0.00 0.00 1.26; Cl2 -1.37 -2.35 2.02; Cl3 -1.95 0.92 2.12; Cl4 0.98 2.15 2.14; Cl5 1.26 -0.90 3.04; O6 2.81 -0.54 0.43; Mo(s) -0.15 -0.75 -1.29; Si(s) -1.00 1.68 -0.57; Si(s) 1.97 0.94 0.12; Si(s) -1.64 -2.39 -0.13; Si(s) 2.14 -1.77 -0.52; H(l) -3.66 -0.88 2.75; H(l) 3.84 -1.14 2.84; H(l) -3.42 -3.99 1.81"}}, "notes": ["The clean face's top is no saddle."], "doubts": ["Some of these results are doubtful; see the notes after them."], "notes_on_the_results": {"doubts": ["MoOCl4* on the clean face moves distant atoms of the slab by up to 0.46 Å, so its energy may include a change of the face itself.", "On PET-MAD 17 of 64 starts of MoOCl4* on the clean face broke up, so it may split as it lands. Its state is only the lowest that stayed whole.", "The clean face's top moves distant atoms of the slab by up to 0.54 Å, so its energy may include a change of the face itself."]}, "run_times": ["a search for a fragment's layers with the learned potential PET-MAD (165 atoms): 3,953 s on 16 vCPUs (AMD EPYC).", "anneals by molecular dynamics, and relaxations with a learned potential, and not DFT (120 atoms): 122 s on one shared H100.", "relaxations with a learned potential, and not DFT (120 atoms): 3 s on one shared H100.", "rev-vdW-DF2 relaxation of a slab in our DFT code, 5 runs (120 atoms): 144 to 337 s each on 16 vCPUs (AMD EPYC, Intel Xeon).", "rev-vdW-DF2 single point on a slab in our DFT code, with a search for lower electronic states, 3 runs (120 to 126 atoms): 28 to 368 s each on 16 vCPUs (AMD EPYC).", "a search for a fragment's poses with the learned potential PET-MAD (90 atoms): 503 s on 16 vCPUs (AMD EPYC).", "a search for a step's saddles with the learned potential PET-MAD, 2 runs (90 to 126 atoms): 2,173 to 3,095 s each on 16 vCPUs (AMD EPYC).", "a search for a fragment's poses among spectators with the learned potential PET-MAD (126 atoms): 1,087 s on 16 vCPUs (AMD EPYC).", "rev-vdW-DF2 search for a saddle and its ends in our DFT code, with the learned potential PET-MAD choosing the steps (126 atoms): 937 s on 16 vCPUs (AMD EPYC).", "r²SCAN+rVV10 single point on a slab in our DFT code, with a search for lower electronic states, 2 runs (120 to 126 atoms): 148 to 168 s each on 16 vCPUs (AMD EPYC).", "optB88-vdW single point on a slab in our DFT code, with a search for lower electronic states, 2 runs (120 to 126 atoms): 63 to 82 s each on 16 vCPUs (AMD EPYC).", "RPBE single point on a slab in our DFT code, with a search for lower electronic states, 2 runs (120 to 126 atoms): 44 to 78 s each on 16 vCPUs (AMD EPYC, Intel Xeon).", "rev-vdW-DF2 force constants of an adsorbate by finite differences in our DFT code (126 atoms): 467 s on 16 vCPUs (AMD EPYC)."]}